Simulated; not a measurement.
{"material": "amorphous Ge₃₂Se₃₉Te₂₉", "nominal_atomic_percent": {"Ge": 32.0, "Se": 39.0, "Te": 29.0}, "how_its_cells_were_made": "A learned potential (a NEP) cooled 6 melts of about 100 atoms (starting temperature 1200 K) at 0.7 K/ps, under 0.3 GPa, and another, PET-MAD, annealed them. VASP, in r²SCAN+rVV10 without spin, then relaxed each glass's atoms and volume at 0 K. The melts were cooled under a load, which was chosen to bring six trial glasses near their measured densities. So fast a quench leaves more disorder than a real glass has, and the composition may really crystallise or unmix.", "cell": "Number 1 of 6. One cell's values scatter about the glass's.", "atoms_in_the_cell": {"Ge": 32, "Se": 39, "Te": 29}, "structure": {"method": "A learned potential's quench, last relaxed in r²SCAN+rVV10 by our DFT code.", "cubic_cell_side_angstrom": 14.674, "positions_angstrom": {"Ge": [[8.42, 0.68, 2.17], [7.05, 6.37, 10.34], [13.71, 6.88, 3.8], [10.17, 8.17, 3.59], [0.72, 12.18, 1.97], [13.52, 13.92, 4.83], [6.13, 13.84, 9.5], [4.13, 13.06, 11.89], [12.04, 0.35, 1.44], [13.25, 6.29, 10.48], [3.43, 7.48, 8.81], [3.01, 0.62, 8.98], [1.62, 1.23, 5.93], [12.44, 9.33, 12.11], [6.77, 0.26, 5.9], [4.79, 2.58, 3.52], [1.44, 8.8, 6.07], [4.43, 6.2, 2.43], [7.38, 5.42, 13.94], [11.9, 1.28, 10.24], [0.36, 9.3, 9.5], [1.1, 9.32, 13.87], [2.58, 11.38, 14.0], [10.1, 4.46, 11.7], [5.0, 2.8, 1.07], [11.39, 3.67, 3.98], [1.92, 8.57, 2.35], [8.89, 9.36, 12.59], [7.22, 11.93, 6.5], [8.9, 5.66, 5.7], [6.78, 8.21, 7.05], [0.38, 3.09, 9.17]], "Se": [[9.97, 8.89, 0.0], [8.71, 13.58, 5.61], [2.0, 13.42, 12.78], [14.31, 1.5, 4.66], [1.16, 10.57, 7.67], [13.32, 7.88, 8.71], [3.13, 8.3, 0.35], [3.85, 12.85, 9.49], [11.53, 14.1, 3.57], [5.17, 13.16, 5.95], [9.89, 5.6, 13.72], [10.45, 8.91, 10.84], [4.7, 11.02, 12.92], [4.04, 4.83, 0.44], [1.96, 6.72, 7.09], [0.01, 9.85, 1.5], [7.39, 9.85, 5.37], [14.0, 10.81, 11.02], [12.05, 7.18, 2.2], [11.19, 5.37, 9.79], [12.67, 13.31, 6.94], [13.95, 8.86, 5.11], [13.7, 14.51, 10.96], [3.59, 1.07, 0.2], [13.38, 7.2, 12.66], [1.07, 6.38, 2.68], [9.38, 4.89, 3.49], [0.6, 12.4, 4.32], [7.89, 4.14, 10.78], [0.59, 5.01, 10.58], [6.56, 6.27, 5.69], [4.81, 9.2, 7.98], [11.23, 2.43, 12.24], [2.21, 8.38, 10.67], [1.43, 14.17, 7.47], [6.92, 2.15, 4.46], [8.37, 7.57, 8.74], [3.03, 12.2, 1.55], [3.94, 4.57, 4.32]], "Te": [[12.36, 2.96, 1.64], [3.31, 0.38, 3.95], [10.01, 14.31, 0.14], [3.28, 9.53, 4.37], [8.24, 11.91, 12.61], [11.21, 11.11, 6.5], [13.23, 4.88, 5.38], [10.44, 1.76, 5.51], [12.86, 2.38, 8.08], [8.04, 11.35, 2.46], [2.23, 3.37, 7.27], [1.11, 1.32, 11.03], [11.21, 10.68, 3.8], [6.43, 13.53, 1.75], [10.17, 14.19, 9.36], [9.27, 3.59, 7.28], [7.27, 6.9, 1.72], [13.91, 13.54, 0.26], [10.57, 7.6, 6.19], [7.45, 2.52, 0.35], [4.72, 5.4, 9.66], [6.23, 9.45, 1.26], [1.72, 1.47, 1.9], [6.01, 0.17, 11.93], [11.74, 10.67, 14.27], [6.69, 7.89, 12.49], [7.61, 11.72, 9.09], [10.71, 12.63, 11.58], [6.6, 1.38, 8.24]]}}, "density": {"method": "The volume that VASP's r²SCAN+rVV10 gave after the learned potential's quench.", "known_error": "It was about 4% under the measured density in 32 chalcogenide glasses and films.", "g_per_cm3": 4.78}, "thermal_conductivity": {"method": "Calculated by the harmonic theory of Allen and Feldman, in r²SCAN+rVV10 without spin, by our plane-wave PAW DFT code. That relaxed the cell's atoms again at its volume, to 0.003 eV/Å, and found its force constants by perturbation theory, at 300 eV and Γ. They were interpolated to 4×4×4 wavevectors. The long-ranged forces of the Born charges are left out in this cell, where the filled and empty levels at that k-point, which may be a defect's, lie within 0.5 eV, and the levels there are smeared by 0.05 eV. A mode's diffusivity sums its couplings to the others by the heat flux, and we gave that sum's delta function a Gaussian's standard deviation of 0.34 meV, which is four spacings of the lower half of the modes. The modes have Bose–Einstein statistics, and the structure is frozen at every temperature. Anharmonicity, the long free paths of sound waves, any electrons' heat and a film's interfaces are left out.", "known_error": "It usually reads low, and it failed its check on changes. For about 35 chalcogenide glasses and films at room temperature, it gave a median of about 0.75 of the measured value, and 0.6 to 1.15 for eight in ten. Most bulk selenides read about 0.7, as did Ge₂Sb₂Te₅, the best-measured film, while one laboratory's films and two Te-rich glasses mostly read high. It followed the changes among bulk Ge–Ga–Se glasses, but among like tellurides it did worse than assuming none. Other temperatures are unchecked, and many such glasses soften or crystallise below 600 K.", "at_300_k_w_per_m_k": 0.135, "along_x_y_and_z_at_300_k_w_per_m_k": [0.144, 0.141, 0.12], "by_temperature_w_per_m_k": {"100 K": 0.125, "150 K": 0.131, "200 K": 0.133, "250 K": 0.134, "300 K": 0.135, "400 K": 0.136, "500 K": 0.136, "600 K": 0.136}}, "run_times": ["r²SCAN+rVV10 relaxation, perturbation theory and Allen–Feldman sums in our DFT code (100 atoms): 1,117 s on 16 vCPUs (AMD EPYC)."]}